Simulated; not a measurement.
{"formula": "PtTe2", "space_group": "Cmcm", "property": "electric field gradients and quadrupole couplings", "method": {"name": "r²SCAN+rVV10", "program": "dft", "known_error": "These runs use's own PAW data, which differ from the ground state's."}, "notes": ["The gradients are for atoms at rest. Vzz is the tensor's principal value of largest size. A site's number counts its element's sites in the structure's order.", "Spin–orbit coupling is left out, which can move the gradients at and beside Pt and Te. In our tests it moved some heavy elements' by next to nothing, and Bi's in Bi₂Se₃ by over half.", "We haven't compared a gradient at Pt with measurement, so the known error doesn't cover it."], "caution": "Some of these results are doubtful; see the notes after them.", "values": {"sites": {"Pt": {"Vzz_1e21_V_per_m2": 9.16, "asymmetry": 0.91, "Vzz_axis": "along c (towards a neighbouring Te)"}, "Te1": {"Vzz_1e21_V_per_m2": 23.0, "asymmetry": 0.37}, "Te2": {"Vzz_1e21_V_per_m2": 13.5, "asymmetry": 0.02}}}, "structure": {"cell": {"a": 3.993, "b": 12.808, "c": 5.81}, "sites": [["Pt", "4c", 0, 0.1675, 0.25], ["Te", "4c", 0, 0.531, 0.25], ["Te", "4c", 0, 0.8049, 0.25]], "relaxed_in": "r²SCAN+rVV10", "starting_structure": "a calculated one from the Alexandria database"}, "ground_state": {"method": "r²SCAN+rVV10", "program": "dft", "energy_above_hull_meV_per_atom": 69, "magnetic_order": "none"}, "notes_on_the_results": {"notes": ["By Löwdin's projections in the DFT code, Pt's d orbitals hold 8.98 electrons, and dxy + dx²−y² − (dxz + dyz)/2 − dz² is −0.21, with z along the axis of Vzz. These counts move charge from anions to cations, so they compare only between sites with like neighbours, and to about 0.03 electron. A positive imbalance makes Vzz more positive, but uneven p orbitals, which aren't counted, often outweigh it.", "The gradient at Pt is what is left of large parts that cancel.", "At Te1 and Te2, a coarser mesh of k-points may change the gradient by up to a quarter, or by 0.04 × 10²¹ V/m² where it is small.", "Where the asymmetry is near 1, Vzz's sign and axis say little.", "The remaining notes are on the crystal's structure and ground state.", "The crystal lies 69 meV per atom above another structure of this formula, a measured one (COD 1537197) in space group P-3m1."]}, "run_times": {"this_property": ["r²SCAN+rVV10 single point with electric field gradients (6 atoms, 2,646 k-points): 83 s on 4 vCPUs (Intel Xeon).", "r²SCAN+rVV10 single point with electric field gradients on a coarser k-mesh as a check (6 atoms, 1,344 k-points): 61 s on 4 vCPUs (Intel Xeon).", "r²SCAN+rVV10 single point (6 atoms, 648 k-points): 35 s on 4 vCPUs (Intel Xeon).", "Together these used 12 vCPU-minutes."]}}